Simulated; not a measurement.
{"formula": "TiO2", "space_group": "Pbcn", "property": "band gap", "method": {"name": "HSE06, without phonons or spin–orbit coupling, but for the values that name the coupling", "program": "dft", "known_error": "In our tests on 35 oxides of early transition metals to which it gave over 4 eV, HSE06's gap was always wider than the measured one, mostly an edge of absorption, by 1.0 eV on average."}, "notes": ["Coordinates of k are in the reciprocal axes of the conventional cell.", "The remaining notes are on the crystal's structure and ground state.", "A real form can lie above another if it is made at high pressure or temperature. DFT can also misrank two forms, as r²SCAN puts rutile above anatase, and hcp Co above bcc."], "values": {"band_gap_eV": 4.19, "gap_type": "indirect", "valence_top_at": "Γ", "conduction_bottom_at": "zone-boundary point k = (0, 0, 0.5)", "least_direct_gap_eV": 4.26, "least_direct_gap_at": "Γ", "band_gap_with_spin_orbit_eV": 4.19}, "measured": ["The measured optical gap is about 3.18 eV, taken as an indirect gap, at an unstated temperature, by EELS and diffuse reflectance, on a nanocrystalline powder, taken here to be of the form with space group Pbcn (Gordeeva et al., Journal of Solid State Chemistry, 2023).", "A measured optical gap includes the effect of vibrations, which usually narrow it, by as much as 1 eV in the widest gaps. The exciton's binding lowers it too, and only some calculations include that. It can lie above a calculated one where the gap is indirect or forbidden, or where it is read from a Tauc plot, which depends on the kind of transition that is assumed.", "Measured on TiO2 (anatase, I41/amd): smallest direct gap 3.5 eV."], "structure": {"cell": {"a": 4.545, "b": 5.514, "c": 4.894}, "sites": [["Ti", "4c", 0, 0.1757, 0.25], ["O", "8d", 0.2289, 0.1182, 0.5809]], "relaxed_in": "r²SCAN", "starting_structure": "a measured one from the Crystallography Open Database"}, "ground_state": {"method": "r²SCAN", "program": "dft", "energy_above_hull_meV_per_atom": 8, "band_gap_eV": 3.05, "magnetic_order": "none"}, "notes_on_the_results": {"notes": ["Spin–orbit coupling doesn't change the gap in r²SCAN on this structure, and so is taken not to change HSE06's.", "The remaining notes are on the crystal's structure and ground state.", "The crystal lies 8 meV per atom above another structure of this formula, a measured one (COD 7206075) in space group I4_1/amd."]}, "run_times": {"this_property": ["HSE06 single point with band energies (12 atoms, 54 k-points, bands at 4 k-points): 24 s on 16 vCPUs (AMD EPYC).", "r²SCAN+SOC single point with band energies (12 atoms, 72 k-points, with a search for the band edges): 89 s on 16 vCPUs (Intel Xeon).", "Together these used 30 vCPU-minutes.", "Of these, the runs added for a study of the band edges with spin–orbit coupling used 24 vCPU-minutes."]}}